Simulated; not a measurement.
{"formula": "V5Al8", "space_group": "Cm", "property": "electric field gradients and quadrupole couplings", "method": {"name": "r²SCAN", "program": "dft", "known_error": "In our tests on 74 crystals, none a known magnet or with a U, 83 quadrupole couplings lay typically 10% from the measured ones, but small ones can be far off, and in four salts with nearly degenerate d orbitals Fe's Mössbauer splittings were mostly 1.6 to 3 times too large."}, "notes": ["The gradients are for atoms at rest. Vzz is the tensor's principal value of largest size. A coupling is the size of eQVzz/h, for the isotope's tabulated quadrupole moment Q (Stone, IAEA, INDC(NDS)-0833, 2021). A site's number counts its element's sites in the structure's order.", "The gradients are those of the magnetic state, whose order, uneven filling of the orbitals or slight distortion can give a site a gradient or an asymmetry that the structure's symmetry forbids. Where it makes a site's atoms differ, the largest is given. An NQR line leaves out the hyperfine field of that order, which would split it."], "caution": "Some of these results are doubtful; see the notes after them.", "values": {"sites": {"V1": {"Vzz_1e21_V_per_m2": 0.44, "asymmetry": 0.64, "isotope": "51V", "quadrupole_coupling_size_MHz": 0.552, "highest_NQR_line_MHz": 0.113}, "V2": {"Vzz_1e21_V_per_m2": 4.37, "asymmetry": 0.42, "isotope": "51V", "quadrupole_coupling_size_MHz": 5.49, "highest_NQR_line_MHz": 1.16}, "V3": {"Vzz_1e21_V_per_m2": 2.7, "asymmetry": 0.12, "isotope": "51V", "quadrupole_coupling_size_MHz": 3.39, "highest_NQR_line_MHz": 0.726}, "V4": {"Vzz_1e21_V_per_m2": 1.47, "asymmetry": 0.93, "isotope": "51V", "quadrupole_coupling_size_MHz": 1.84, "highest_NQR_line_MHz": 0.359}, "V5": {"Vzz_1e21_V_per_m2": -1.08, "asymmetry": 0.29, "isotope": "51V", "quadrupole_coupling_size_MHz": 1.36, "highest_NQR_line_MHz": 0.289}, "V6": {"Vzz_1e21_V_per_m2": 4.66, "asymmetry": 0.53, "isotope": "51V", "quadrupole_coupling_size_MHz": 5.86, "highest_NQR_line_MHz": 1.22}, "V7": {"Vzz_1e21_V_per_m2": 3.37, "asymmetry": 0.72, "isotope": "51V", "quadrupole_coupling_size_MHz": 4.24, "highest_NQR_line_MHz": 0.858}, "Al1": {"Vzz_1e21_V_per_m2": -3.46, "asymmetry": 0.67, "Vzz_axis": "towards a neighbouring V", "isotope": "27Al", "quadrupole_coupling_size_MHz": 12.3, "highest_NQR_line_MHz": 3.43}, "Al2": {"Vzz_1e21_V_per_m2": -2.72, "asymmetry": 0.76, "Vzz_axis": "along a (towards a neighbouring Al)", "isotope": "27Al", "quadrupole_coupling_size_MHz": 9.66, "highest_NQR_line_MHz": 2.66}, "Al3": {"Vzz_1e21_V_per_m2": -2.78, "asymmetry": 0.78, "Vzz_axis": "along a (towards a neighbouring Al)", "isotope": "27Al", "quadrupole_coupling_size_MHz": 9.86, "highest_NQR_line_MHz": 2.71}, "Al4": {"Vzz_1e21_V_per_m2": -2.47, "asymmetry": 0.7, "Vzz_axis": "towards a neighbouring V", "isotope": "27Al", "quadrupole_coupling_size_MHz": 8.75, "highest_NQR_line_MHz": 2.43}, "Al5": {"Vzz_1e21_V_per_m2": -3.38, "asymmetry": 0.36, "Vzz_axis": "at 12° to its shortest bond (to V)", "isotope": "27Al", "quadrupole_coupling_size_MHz": 12.0, "highest_NQR_line_MHz": 3.51}, "Al6": {"Vzz_1e21_V_per_m2": -2.66, "asymmetry": 0.59, "Vzz_axis": "towards a neighbouring V", "isotope": "27Al", "quadrupole_coupling_size_MHz": 9.43, "highest_NQR_line_MHz": 2.67}, "Al7": {"Vzz_1e21_V_per_m2": -3.16, "asymmetry": 0.99, "isotope": "27Al", "quadrupole_coupling_size_MHz": 11.2, "highest_NQR_line_MHz": 2.97}, "Al8": {"Vzz_1e21_V_per_m2": 3.12, "asymmetry": 0.84, "Vzz_axis": "at 90° to its shortest bond (to Al)", "isotope": "27Al", "quadrupole_coupling_size_MHz": 11.1, "highest_NQR_line_MHz": 3.0}, "Al9": {"Vzz_1e21_V_per_m2": -3.15, "asymmetry": 0.14, "Vzz_axis": "towards a neighbouring V", "isotope": "27Al", "quadrupole_coupling_size_MHz": 11.2, "highest_NQR_line_MHz": 3.33}, "Al10": {"Vzz_1e21_V_per_m2": -3.61, "asymmetry": 0.82, "Vzz_axis": "towards a neighbouring V", "isotope": "27Al", "quadrupole_coupling_size_MHz": 12.8, "highest_NQR_line_MHz": 3.49}}}, "structure": {"cell": {"a": 9.098, "b": 13.03, "c": 7.912, "beta": 124.42}, "sites": [["V", "2a", 0, 0, 0], ["V", "2a", 0.0078, 0, 0.4713], ["V", "2a", 0.2105, 0, 0.8741], ["V", "2a", 0.6622, 0, 0.3337], ["V", "4b", 0.1741, 0.1656, 0.6732], ["V", "4b", 0.3273, 0.3281, 0.3135], ["V", "4b", 0.3989, 0.4009, 0.6712], ["Al", "2a", 0.3479, 0, 0.2683], ["Al", "2a", 0.3557, 0, 0.6666], ["Al", "2a", 0.6469, 0, 0.6673], ["Al", "2a", 0.7545, 0, 0.0783], ["Al", "4b", 0.0679, 0.3225, 0.4035], ["Al", "4b", 0.1273, 0.133, 0.3139], ["Al", "4b", 0.1766, 0.1768, 0.0204], ["Al", "4b", 0.3196, 0.3254, 0.9308], ["Al", "4b", 0.447, 0.2042, 0.6538], ["Al", "4b", 0.4885, 0.1306, 0.0179]], "relaxed_in": "r²SCAN", "starting_structure": "a calculated one from the Alexandria database"}, "ground_state": {"method": "r²SCAN", "program": "dft", "energy_above_hull_meV_per_atom": 96, "magnetic_order": "ferrimagnetic", "kind_of_order_is_decided_in_this_method": false}, "notes_on_the_results": {"notes": ["By Löwdin's projections, Al1's p orbital along the axis of Vzz holds 0.84 electrons, and the two across it 0.68 each on average; Al10's p orbital along the axis of Vzz holds 0.88 electrons, and the two across it 0.69 each on average; Al5's p orbital along the axis of Vzz holds 0.90 electrons, and the two across it 0.71 each on average. These counts move charge from anions to cations, so they compare only between sites with like neighbours, and to about 0.03 electron. In our tests an imbalance of under 0.2 electron followed the gradient poorly.", "At V1, V2, V3, V4, V5, V6 and V7, a coarser mesh of k-points may change the gradient by up to a quarter, or by 0.04 × 10²¹ V/m² where it is small.", "Where the asymmetry is near 1, Vzz's sign and axis say little.", "The remaining notes are on the crystal's structure and ground state.", "Another structure of this formula, one from the Materials Project in space group Fmm2, lies 52 meV per atom below the crystal.", "The magnetic order is undecided, since the lowest states are too close to rank with confidence. DFT often gives a metal weak moments that the real one lacks, so this one's may not be real."]}, "run_times": {"this_property": ["r²SCAN single point with electric field gradients, 2 runs (26 atoms, spin-polarised): 2.2 min (160 k-points) and 5.2 min (256 k-points) on 16 vCPUs (Intel Xeon).", "r²SCAN single point (26 atoms, 240 k-points, spin-polarised): 6.5 min on 16 vCPUs (Intel Xeon).", "Together these used 3.7 vCPU-hours."]}}